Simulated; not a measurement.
{"formula": "YZn3", "space_group": "Cmcm", "property": "optical response and colour of a metal", "method": {"name": "r²SCAN", "program": "dft", "known_error": "In our tests on 21 metals, its reflectance near 633 nm missed the measured one by 4 percentage points in the median, but by 19 to 28 in copper, TiN and AuAl₂, and in an earlier test by 38 in VN."}, "notes": ["The spectrum is that of independent particles, without local fields or spin–orbit coupling. The free electrons' damping isn't calculated, but taken as 0.1 eV. The transitions between bands are smeared by 0.1 eV, and their lifetimes, which would smooth peaks and dips, are left out.", "A reflectance is a flat surface's at normal incidence, and the colour is that of its mirror reflection in daylight. They and ε are means over polarisations. The film is free-standing and has that mean ε, and the sunlight is AM1.5G. The sphere is far smaller than the wavelength, and a value for a range is a mean over photon energy.", "The lowest plasmon is taken as the first energy at which ε₁ rises through zero with an ε₂ under 2, or under 5 if that zero is sharp. The strongest peak of energy loss can lie far higher. Over 8 eV ε₁ often grazes zero, so the plasmon can be many eV wide, and another zero could have counted. Its energy hasn't been tested against measurement."], "structure": {"cell": {"a": 6.488, "b": 10.496, "c": 4.318}, "sites": [["Y", "4c", 0, 0.152, 0.25], ["Zn", "4c", 0, 0.6536, 0.25], ["Zn", "8g", 0.2041, 0.4206, 0.25]], "relaxed_in": "r²SCAN", "starting_structure": "a calculated one from the Open Quantum Materials Database"}, "values": {"unscreened_plasma_energy_of_free_electrons_eV": 4.9, "least_unscreened_plasma_energy_over_polarisations_eV": 4.15, "polarisation_of_plasmon_and_onset": "along c", "lowest_plasmon_eV": 13.42, "interband_onset_eV": null, "reflectance_percent": {"450 nm": 54, "550 nm": 62, "633 nm": 66, "650 nm": 67}, "permittivity_at_633_nm": {"ε1": -11, "ε2": 14}, "interband_ε2": {"0.5 eV": 73, "0.75 eV": 65, "1 eV": 48, "1.25 eV": 31, "1.5 eV": 22, "2 eV": 13, "3 eV": 10, "5 eV": 7.2}, "plasmonic_quality_−ε1/ε2_at_633_nm": 0.81, "colour_CIELAB": {"L*": 83, "a*": 0, "b*": 7, "C*": 7}, "sunlight_absorbed_by_an_opaque_piece_percent": 32, "daylight_through_a_10_nm_film_percent": 34, "width_of_hyperbolic_range_eV": 0.0, "absorption_of_a_small_sphere_in_water_um2_per_um3": {"400 to 700 nm": 22, "700 to 1350 nm": 4.2}, "mean_interband_ε2_from_800_to_2500_nm": 46}, "ground_state": {"method": "r²SCAN", "program": "dft", "energy_above_hull_meV_per_atom": 54, "magnetic_order": "none"}, "notes_on_the_results": {"notes": ["The free electrons' plasma energy is 4.90 eV (4.1 along a, 4.7 along b and 5.7 along c). The plasmon is given for light polarised along c, where the crystal conducts best. That polarisation's ε₁ first rises through zero at 2.13 eV, but with an ε₂ of 12 that is too damped to count as a plasmon. The lowest zero that is sharp, or has little loss, is the plasmon at 13.42 eV.", "For light polarised along c, the ε₂ of the transitions between bands is already over 1 at 0.3 eV, the lowest energy that is looked at, so no onset is given. A clear window, in which it stays under 1 just above the plasmon, is looked for only where the plasmon lies under 5 eV.", "At 633 nm, by axis, ε is −13 + 16i along a, −16 + 13i along b and −3.8 + 12i along c. Depending on the polarisation, it reflects 70% along a, 76% along b and 53% along c, a contrast of 23 points.", "The absorption of a small sphere of it in water has no strong, clear peak between 0.5 and 5 eV, but rises to 73 μm² per μm³ by 5 eV. The sphere's plasmon needs ε₁ near −3.5 and a small ε₂.", "From 2.14 eV to 2.75 eV, ε₁ is negative for one polarisation and positive for another, and that is the widest of several such stretches. But to count as hyperbolic it has to be larger in size than ε₂ in both, and no such range is 0.05 eV wide. Within that stretch it comes nearest at 2.36 eV, where ε is −7.4 + 7.7i along a, −11 + 8.0i along b and 4.3 + 15i along c.", "The remaining notes are on the crystal's structure and ground state.", "The crystal lies 54 meV per atom above another structure of this formula, a measured one (COD 2106397) in space group Pnma."]}, "run_times": {"this_property": ["r²SCAN single point with independent-particle optics (8 atoms, 420 k-points, 210-point k-mesh for the optics, 104 bands, k·p interpolation between the k-points): 1.9 min on 4 vCPUs (Intel Xeon)."]}}